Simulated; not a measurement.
{"formula": "C18H15AlCl3P", "space_group": "P-1", "property": "orbital make-up of the electronic states", "method": {"name": "r²SCAN+rVV10, with Löwdin's projections of the states", "program": "our DFT code", "known_error": "In our tests on 61 crystals, our DFT code and VASP agreed within 0.05 eV on a centre and 1 point on a share nine times in ten, but another choice of orbitals often changes a share by 10 to 60% of itself, and typically moves a centre by 0.1 eV, or by 0.3 for an early metal's d and 0.7 for a metal's p."}, "notes": ["Our DFT code projects the states on free atoms' orbitals, made orthogonal by Löwdin's method, and our own script averages over energy, so counts and shares are approximate.", "A shell's centre is the mean energy of the middle 80% of its filled states, over all its element's atoms, and its marks are the means around their 10% and 90% points. Its count includes its share of the bonds, so a formally empty shell has one too.", "Energies are from the valence-band top, and states are counted down to −12 eV, or −17 for Al 3p, C 2p, P 3p and Cl 3p. A shell may have gaps between its marks, so its centre is a mean and needn't be a level. Weight in a distant band can pull a mark far out, and the centre too.", "The shares of the highest filled and the lowest empty state are means over any states that are degenerate with them. Those within 0.3 eV can differ, since a flatter band nearby can outweigh that state.", "The rest of the states lies in shells that aren't named, such as most elements' outer s, or in no orbital, as between the atoms.", "The remaining notes are on the crystal's structure and ground state.", "In a crystal of molecules, the gap in r²SCAN+rVV10 was typically 35 to 45% narrower than by G₀W₀ in our tests."], "values": {"filled_shells": {"Al 3p": {"electrons_per_atom": 1.5, "centre_eV": null, "lower_mark_eV": null, "upper_mark_eV": -1.9}, "C 2p": {"electrons_per_atom": 3.1, "centre_eV": null, "lower_mark_eV": null, "upper_mark_eV": -0.5}, "P 3p": {"electrons_per_atom": 3.0, "centre_eV": null, "lower_mark_eV": null, "upper_mark_eV": -0.9}, "H 1s": {"electrons_per_atom": 0.7, "centre_eV": -5.06, "lower_mark_eV": -9.2, "upper_mark_eV": -2.4}, "Cl 3p": {"electrons_per_atom": 5.5, "centre_eV": -1.89, "lower_mark_eV": -3.7, "upper_mark_eV": -1.0}}, "shares_within_0.3_eV_of_the_valence_band_top_percent": {"C 2p": 84, "Cl 3p": 7, "P 3p": 5, "Al 3p": 1, "the rest": 3}, "shares_within_0.3_eV_of_the_conduction_band_bottom_percent": {"C 2p": 79, "P 3p": 6, "Al 3p": 2, "Cl 3p": 1, "H 1s": 1, "the rest": 12}, "shares_of_the_highest_filled_state_percent": {"C 2p": 77, "P 3p": 8, "Cl 3p": 8, "Al 3p": 2, "the rest": 4}, "shares_of_the_lowest_empty_state_percent": {"C 2p": 80, "P 3p": 6, "Al 3p": 1, "Cl 3p": 1, "the rest": 12}}, "structure": {"cell": {"a": 9.419, "b": 9.871, "c": 10.136, "alpha": 105.75, "beta": 91.43, "gamma": 97.06}, "sites": [["Al", "2i", 0.1701, 0.1605, 0.3498], ["C", "2i", 0.0452, 0.6983, 0.8504], ["C", "2i", 0.0994, 0.7341, 0.9868], ["C", "2i", 0.133, 0.5983, 0.3059], ["C", "2i", 0.138, 0.6709, 0.7434], ["C", "2i", 0.1921, 0.7332, 0.3847], ["C", "2i", 0.2143, 0.4864, 0.284], ["C", "2i", 0.2373, 0.2582, 0.04], ["C", "2i", 0.2461, 0.7428, 0.0155], ["C", "2i", 0.2624, 0.1179, 0.9856], ["C", "2i", 0.2876, 0.3622, 0.9759], ["C", "2i", 0.2836, 0.678, 0.7731], ["C", "2i", 0.3379, 0.082, 0.868], ["C", "2i", 0.3321, 0.7564, 0.4401], ["C", "2i", 0.3381, 0.7148, 0.909], ["C", "2i", 0.3624, 0.3251, 0.858], ["C", "2i", 0.3555, 0.5103, 0.3398], ["C", "2i", 0.3877, 0.1853, 0.8043], ["C", "2i", 0.4144, 0.6451, 0.4168], ["P", "2i", 0.1423, 0.3056, 0.1944], ["H", "2i", 0.0234, 0.5809, 0.2636], ["H", "2i", 0.0283, 0.7572, 0.0702], ["H", "2i", 0.097, 0.6441, 0.6371], ["H", "2i", 0.1276, 0.8193, 0.4028], ["H", "2i", 0.2241, 0.0367, 0.0348], ["H", "2i", 0.2692, 0.4714, 0.0183], ["H", "2i", 0.2883, 0.7723, 0.1214], ["H", "2i", 0.3544, 0.6569, 0.6894], ["H", "2i", 0.3575, 0.9732, 0.8263], ["H", "2i", 0.3777, 0.8614, 0.5018], ["H", "2i", 0.4009, 0.4056, 0.8082], ["H", "2i", 0.4188, 0.4228, 0.3234], ["H", "2i", 0.4466, 0.157, 0.7125], ["H", "2i", 0.4523, 0.7227, 0.9321], ["H", "2i", 0.4756, 0.3364, 0.5413], ["Cl", "2i", -0.0112, 0.0021, 0.3058], ["Cl", "2i", 0.1778, 0.3078, 0.5475], ["Cl", "2i", 0.3701, 0.0802, 0.3116]], "relaxed_in": "r²SCAN+rVV10", "starting_structure": "a measured one from the Crystallography Open Database"}, "ground_state": {"method": "r²SCAN+rVV10", "program": "our DFT code", "energy_above_hull_meV_per_atom": 146, "magnetic_order": "none"}, "notes_on_the_results": {"notes": ["Part of Al 3p lies far down, among the s bands, which pull its lower mark down to −14.3 eV, and can pull its centre too, which comes out at −6.75 eV, so neither is given as a value.", "Part of C 2p lies far down, among the s bands, which pull its lower mark down to −10.9 eV, and can pull its centre too, which comes out at −4.42 eV, so neither is given as a value.", "Part of P 3p lies far down, among the s bands, which pull its lower mark down to −10.9 eV, and can pull its centre too, which comes out at −4.19 eV, so neither is given as a value."]}, "run_times": {"this_property": ["Our DFT code, r²SCAN+rVV10 single point with density of states (76 atoms, 3×3×3 k-mesh, 6×6×6 k-mesh for the density of states): 7.7 min on 16 vCPUs (Intel Xeon)."]}}